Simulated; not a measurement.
{"material": "amorphous Ca₆₀Al₃₀Ga₁₀", "nominal_atomic_percent": {"Al": 30.0, "Ca": 60.0, "Ga": 10.0}, "how_its_cells_were_made": "The learned potential PET-MAD-S 1.6 cooled 6 melts of about 100 atoms (starting temperature 1400 to 1600 K) at 16 to 17 K/ps, with its pressure corrected to DFT's, to 45% of their starting temperature, and then to 300 K in a few ps. VASP, in r²SCAN at one k-point, without spin, then relaxed each glass's atoms and volume at 0 K. So fast a quench leaves more disorder than a real glass has, and the composition may really crystallise or unmix.", "cell": "Number 5 of 6. One cell's values scatter about the glass's.", "atoms_in_the_cell": {"Al": 30, "Ca": 60, "Ga": 10}, "structure": {"method": "A learned potential's quench, relaxed in r²SCAN by VASP.", "cubic_cell_side_angstrom": 14.459, "positions_angstrom": {"Al": [[8.77, 14.37, 6.71], [10.73, 7.24, 3.37], [8.03, 2.58, 10.54], [2.5, 11.77, 1.81], [5.22, 3.33, 1.6], [13.27, 7.84, 4.57], [7.98, 3.76, 2.14], [7.89, 6.91, 12.47], [13.62, 7.31, 7.2], [12.3, 0.22, 2.44], [2.57, 2.82, 1.0], [5.11, 10.47, 13.45], [7.14, 1.33, 1.0], [3.97, 9.98, 5.12], [7.43, 0.55, 8.91], [2.67, 9.8, 14.4], [0.9, 2.31, 13.33], [11.51, 6.31, 8.51], [4.07, 4.47, 13.88], [13.93, 2.77, 5.29], [3.51, 12.53, 13.96], [1.03, 6.98, 9.35], [8.7, 5.73, 4.03], [10.67, 4.33, 2.78], [12.11, 9.75, 3.19], [0.14, 0.5, 4.08], [13.26, 6.02, 10.6], [10.56, 2.19, 11.71], [9.85, 11.91, 6.25], [13.17, 9.58, 0.7]], "Ca": [[13.96, 3.02, 2.06], [5.33, 8.72, 7.65], [13.25, 10.92, 6.08], [14.02, 12.63, 9.32], [10.53, 14.21, 9.46], [11.48, 8.06, 12.82], [12.04, 0.03, 6.01], [4.93, 9.88, 2.12], [3.06, 6.0, 2.03], [4.36, 7.42, 13.06], [3.84, 12.35, 8.1], [1.32, 9.12, 3.06], [5.62, 1.07, 6.29], [8.8, 2.81, 5.23], [6.06, 5.36, 10.38], [1.81, 8.94, 7.06], [2.07, 4.51, 11.25], [13.54, 2.0, 10.52], [9.72, 5.99, 0.53], [6.78, 12.64, 0.67], [5.71, 4.66, 4.59], [10.92, 11.97, 0.96], [6.24, 9.17, 10.86], [0.18, 11.42, 13.26], [1.35, 1.04, 7.3], [10.29, 2.11, 0.69], [13.25, 6.58, 1.67], [12.61, 0.2, 13.34], [2.31, 12.62, 4.85], [13.18, 9.14, 9.67], [14.18, 4.36, 8.07], [0.98, 5.71, 5.0], [4.49, 1.31, 13.5], [5.5, 12.81, 11.37], [10.77, 8.65, 6.3], [8.18, 9.59, 13.95], [7.24, 3.77, 13.38], [10.04, 5.17, 11.01], [9.07, 14.29, 3.43], [4.79, 1.91, 9.81], [2.64, 2.55, 4.18], [1.95, 14.29, 11.49], [6.48, 12.03, 5.2], [7.94, 11.96, 8.74], [8.34, 5.96, 7.3], [0.62, 7.61, 12.99], [13.96, 12.16, 2.7], [8.4, 0.15, 12.56], [10.89, 11.52, 11.65], [6.67, 8.01, 4.63], [3.6, 5.23, 7.59], [12.86, 4.22, 13.17], [11.8, 5.12, 5.47], [4.38, 0.01, 2.44], [9.46, 8.66, 9.61], [10.44, 2.92, 8.33], [6.48, 6.44, 1.26], [8.96, 10.11, 3.33], [2.72, 10.1, 11.01], [1.17, 0.03, 0.95]], "Ga": [[8.05, 9.8, 6.63], [11.17, 11.27, 8.55], [3.55, 7.3, 9.96], [1.24, 4.8, 14.34], [11.21, 12.13, 4.01], [3.71, 7.29, 4.91], [10.71, 8.75, 1.2], [11.58, 2.25, 4.01], [7.15, 3.21, 8.07], [6.48, 1.9, 3.49]]}}, "density": {"method": "The volume that VASP's r²SCAN gave after the learned potential's quench.", "known_error": "Against 31 measured amorphous metals it was 3% high on average, and its root-mean-square error in a change was 9%.", "g_per_cm3": 2.15}, "resistivity": {"method": "Calculated by the Kubo–Greenwood formula, in r²SCAN without spin, by our plane-wave PAW DFT code, at 500 eV on a shifted 3×3×3 mesh. The formula's delta function is broadened to a half-width of 0.1 eV at 1/e of its height. The conductivity is averaged over the axes. The structure is VASP's relaxed one, with no thermal motion, so the temperature enters only by the Fermi function. Spin–orbit coupling, localisation beyond the cell, and a real sample's impurities, voids and surfaces are left out.", "known_error": "It narrowly missed our bar on 93 measured amorphous metals with under 40% of Mn, Fe and Co. It was about 10% low on average, and the root-mean-square error of the logarithm was 26% (32% among films), against 53% for one constant. By a split made afterwards, the 71 that are based on transition metals give 21% against 28%, with 83% of clearly different pairs in the right order, where our bar is 85%. All ten that measure over 300 µΩ cm came out at 0.4 to 0.7 of that. Only one of the 93 held nitrogen, and none was a boride or phosphide of an early transition metal.", "cautions": ["Some of these results are doubtful; see the notes after them."], "at_300_k_microohm_cm": 229.0, "at_other_broadenings_microohm_cm": {"0.05 eV": 245.0, "0.2 eV": 221.0, "0.4 eV": 207.0}, "notes_on_the_results": {"cautions": ["In this cell, the program found no broadening at which the conductivity is level at 300 K.", "The ten checked alloys that were calculated at over 200 µΩ cm came out at 0.5 to 1.4 of their measured values, and mostly too low."]}}, "density_of_states": {"method": "Our sums over the same levels, in r²SCAN without spin, by our plane-wave PAW DFT code, each broadened by exp(−x²/s²) with s = 0.15 eV, and counting both spins.", "known_error": "It wasn't checked against measurements. A measured Sommerfeld coefficient is larger than the bare one, by the electrons' coupling to vibrations and spins.", "at_the_fermi_level_per_ev_and_atom": 0.62}, "run_times": ["r²SCAN ground state and Kubo–Greenwood sums in our DFT code (100 atoms): 392 s on 16 vCPUs (AMD EPYC)."]}